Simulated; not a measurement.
{"formula": "La2Rh3GeSi4", "space_group": "P-4m2", "property": "optical response and colour of a metal", "method": {"name": "r²SCAN", "program": "dft", "known_error": "In our tests on 21 metals, its reflectance near 633 nm missed the measured one by 4 percentage points in the median, but by 19 to 28 in copper, TiN and AuAl₂, and in an earlier test by 38 in VN."}, "notes": ["The spectrum is that of independent particles, without local fields or spin–orbit coupling. The free electrons' damping isn't calculated, but taken as 0.1 eV. The transitions between bands are smeared by 0.1 eV, and their lifetimes, which would smooth peaks and dips, are left out.", "A reflectance is a flat surface's at normal incidence, and the colour is that of its mirror reflection in daylight. They and ε are means over polarisations. The film is free-standing and has that mean ε, and the sunlight is AM1.5G. The sphere is far smaller than the wavelength, and a value for a range is a mean over photon energy.", "r²SCAN misplaces the f levels of La, so the transitions from or to them are unreliable.", "The lowest plasmon is taken as the first energy at which ε₁ rises through zero with an ε₂ under 2, or under 5 if that zero is sharp. The strongest peak of energy loss can lie far higher. Over 8 eV ε₁ often grazes zero, so the plasmon can be many eV wide, and another zero could have counted. Its energy hasn't been tested against measurement."], "values": {"unscreened_plasma_energy_of_free_electrons_eV": 4.1, "least_unscreened_plasma_energy_over_polarisations_eV": 1.83, "polarisation_of_plasmon_and_onset": "across c", "lowest_plasmon_eV": 15.79, "interband_onset_eV": null, "reflectance_percent": {"450 nm": 46, "550 nm": 46, "633 nm": 52, "650 nm": 55}, "permittivity_at_633_nm": {"ε1": -2.9, "ε2": 14}, "interband_ε2": {"0.5 eV": 74, "0.75 eV": 40, "1 eV": 27, "1.25 eV": 28, "1.5 eV": 22, "2 eV": 13, "3 eV": 13, "5 eV": 9.9}, "plasmonic_quality_−ε1/ε2_at_633_nm": 0.21, "colour_CIELAB": {"L*": 74, "a*": 3, "b*": 1, "C*": 3}, "sunlight_absorbed_by_an_opaque_piece_percent": 42, "daylight_through_a_10_nm_film_percent": 32, "width_of_hyperbolic_range_eV": 0.0, "absorption_of_a_small_sphere_in_water_um2_per_um3": {"400 to 700 nm": 17, "700 to 1350 nm": 5.8}, "mean_interband_ε2_from_800_to_2500_nm": 35}, "structure": {"cell": {"a": 4.266, "c": 9.867}, "sites": [["La", "2g", 0, 0.5, 0.2553], ["Rh", "1a", 0, 0, 0], ["Rh", "2g", 0, 0.5, 0.6193], ["Ge", "1b", 0.5, 0.5, 0], ["Si", "1c", 0.5, 0.5, 0.5], ["Si", "1d", 0, 0, 0.5], ["Si", "2g", 0, 0.5, 0.8611]], "relaxed_in": "r²SCAN", "starting_structure": "a calculated one from the Alexandria database"}, "ground_state": {"method": "r²SCAN", "program": "dft", "energy_above_hull_meV_per_atom": 87, "magnetic_order": "none"}, "notes_on_the_results": {"notes": ["The free electrons' plasma energy is 4.10 eV (4.8 across c and 1.8 along c). The plasmon is given for light polarised across c, where the crystal conducts best. That polarisation's ε₁ first rises through zero at 2.16 eV, but with an ε₂ of 12 that is too damped to count as a plasmon. The lowest zero that is sharp, or has little loss, is the plasmon at 15.79 eV.", "For light polarised across c, the ε₂ of the transitions between bands is already over 1 at 0.3 eV, the lowest energy that is looked at, so no onset is given. A clear window, in which it stays under 1 just above the plasmon, is looked for only where the plasmon lies under 5 eV.", "At 633 nm, depending on the polarisation, it reflects 54% across c and 49% along c, a contrast of 5 points.", "The absorption of a small sphere of it in water has no strong, clear peak between 0.5 and 5 eV, but rises to 48 μm² per μm³ by 5 eV. The sphere's plasmon needs ε₁ near −3.5 and a small ε₂.", "From 5.69 eV to 6.28 eV, ε₁ is negative for one polarisation and positive for another, and that is the widest of several such stretches. But to count as hyperbolic it has to be larger in size than ε₂ in both, and no such range is 0.05 eV wide. Within that stretch it comes nearest at 6.01 eV, where ε is −0.96 + 8.3i across c and 0.95 + 8.3i along c."]}, "run_times": {"this_property": ["r²SCAN single point with independent-particle optics (10 atoms, 294 k-points, 147-point k-mesh for the optics, 146 bands, k·p interpolation between the k-points): 81 s on 4 vCPUs (AMD EPYC)."]}}